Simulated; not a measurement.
{"formula": "Ca5Ga2Bi", "space_group": "I4/mcm", "property": "electric field gradients and quadrupole couplings", "method": {"name": "r²SCAN", "program": "dft", "known_error": "In our tests on 74 crystals, none a known magnet or with a U, 83 quadrupole couplings lay typically 10% from the measured ones, but small ones can be far off, and in four salts with nearly degenerate d orbitals Fe's Mössbauer splittings were mostly 1.6 to 3 times too large."}, "notes": ["The gradients are for atoms at rest. Vzz is the tensor's principal value of largest size. A coupling is the size of eQVzz/h, for the isotope's tabulated quadrupole moment Q (Stone, IAEA, INDC(NDS)-0833, 2021, and for Bi arXiv:2503.19488). A site's number counts its element's sites in the structure's order. The gradients are calculated with harder PAW data than usual, which can change the gradients at elements other than Bi by about a tenth.", "Spin–orbit coupling is left out, which can move the gradients at and beside Bi. In our tests it moved some heavy elements' by next to nothing, and Bi's in Bi₂Se₃ by over half.", "The gradients are those of the magnetic state, whose order, uneven filling of the orbitals or slight distortion can give a site a gradient or an asymmetry that the structure's symmetry forbids. Where it makes a site's atoms differ, the largest is given. An NQR line leaves out the hyperfine field of that order, which would split it."], "caution": "Some of these results are doubtful; see the notes after them.", "structure": {"cell": {"a": 8.106, "c": 14.635}, "sites": [["Ca", "4c", 0, 0, 0], ["Ca", "16l", 0.1749, 0.6749, 0.1356], ["Ga", "8h", 0.387, 0.887, 0], ["Bi", "4a", 0, 0, 0.25]], "relaxed_in": "r²SCAN", "starting_structure": "a calculated one from the Alexandria database"}, "values": {"sites": {"Ca1": {"Vzz_1e21_V_per_m2": 3.8, "asymmetry": 0.0, "isotope": "43Ca", "quadrupole_coupling_size_MHz": 3.75, "highest_NQR_line_MHz": 0.803}, "Ca2": {"Vzz_1e21_V_per_m2": -1.36, "asymmetry": 0.45, "isotope": "43Ca", "quadrupole_coupling_size_MHz": 1.34, "highest_NQR_line_MHz": 0.281}, "Ga": {"Vzz_1e21_V_per_m2": 4.9, "asymmetry": 0.02, "isotope": "69Ga", "quadrupole_coupling_size_MHz": 20.2, "highest_NQR_line_MHz": 10.1}, "Bi": {"Vzz_1e21_V_per_m2": -2.5, "asymmetry": 0.0, "Vzz_axis": "along c (towards a neighbouring Ca)", "isotope": "209Bi", "quadrupole_coupling_size_MHz": 25.5, "highest_NQR_line_MHz": 4.25}}}, "ground_state": {"method": "r²SCAN", "program": "dft", "energy_above_hull_meV_per_atom": 0, "magnetic_order": "ferromagnetic", "kind_of_order_is_decided_in_this_method": false}, "notes_on_the_results": {"notes": ["By Löwdin's projections, Bi's p orbital along the axis of Vzz holds 1.39 electrons, and the two across it 1.40 each on average. These counts move charge from anions to cations, so they compare only between sites with like neighbours, and to about 0.03 electron. In our tests an imbalance of under 0.2 electron followed the gradient poorly.", "At Ca1, Ca2 and Ga, a coarser mesh of k-points may change the gradient by up to a quarter, or by 0.04 × 10²¹ V/m² where it is small.", "The remaining notes are on the crystal's structure and ground state.", "The magnetic order is undecided, since a rougher run with opposed spins, which are slight within the atomic spheres, ended near or below parallel spins and wasn't followed up. DFT often gives a metal weak moments that the real one lacks, so this one's may not be real."]}, "run_times": {"this_property": ["r²SCAN single point with electric field gradients, 2 runs (16 atoms, spin-polarised, 800 eV cutoff): 2.4 min (200 k-points) and 5.9 min (432 k-points) on 16 vCPUs (AMD EPYC).", "r²SCAN single point, 2 runs (16 atoms, 200 k-points, spin-polarised): 53 s to 2.9 min each on 16 vCPUs (AMD EPYC).", "Together these used 3.2 vCPU-hours."]}}